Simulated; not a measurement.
{"step": "H in the O vacancy → the vacancy + H on a nearby anion, in a cell of charge +1", "site": "a vacancy of O", "place": "0.5 Å into the amorphous In₃GaZn₂O₈ from interface 1, amorphous In₃GaZn₂O₈ under amorphous HfO₂", "stack": "amorphous HfO₂ on amorphous In₃GaZn₂O₈", "series": ["the reactions of one O vacancy (at O257, a vacancy of O) in a stack of amorphous HfO₂ on amorphous In₃GaZn₂O₈, by the reagent", "the step H in the O vacancy → the vacancy + H on a nearby anion, in a cell of charge +1, at the O vacancy of amorphous In₃GaZn₂O₈ in a stack of amorphous HfO₂ on amorphous In₃GaZn₂O₈, by its depth at interface 1, amorphous In₃GaZn₂O₈ under amorphous HfO₂", "H in the O vacancy → the vacancy + H on a nearby anion, in a cell of charge +1, at the vacancy that O257 leaves in a stack of amorphous HfO₂ on amorphous InGa₃Zn₂O₈, and in stacks made from the same glass, by the channel's share of In among In and Ga"], "model": "The clean cell has 260 atoms and is 11.0 × 11.0 Å in the plane. It repeats 14 Å of amorphous In₃GaZn₂O₈ and 12 Å of amorphous HfO₂, with no vacuum. The periodic stack has 14 Å of amorphous In₃GaZn₂O₈ and 12 Å of amorphous HfO₂, with two abrupt interfaces and no hydrogen. Both glasses were melted and quenched together, with walls to keep their cations from mixing, on the learned potential NEP89, and then annealed on the learned potential PET-MAD, while a restraint kept the layers from polarising along the normal. This one was chosen from 8 that r²SCAN relaxed, by their energies, gaps, built-in fields and odd coordinations. It was quenched as InGaZnO₄, and In then replaced half of the Ga, evenly in depth and on the sites with more neighbours. r²SCAN aged it by keeping whichever of 812 local disturbances lowered it, and relaxed its atoms and its period at a fixed area. The glass rearranged on that replacement, with atoms moving by up to 2.3 Å, so a site may have other neighbours than in the InGaZnO₄ stack. The disorder of so small a cell leaves a built-in field of about 0.4 V/nm in the amorphous In₃GaZn₂O₈, in r²SCAN. It is one model of many possible local structures.", "method": "Plane-wave PAW DFT in our DFT code, with waves that fade out about a cutoff of 510 eV and end at 561, the one k-point (¼, ¼, ¼) and 0.01 eV of Gaussian smearing. A model of springs sketched routes for this step, with its possible partners and the sides from which they meet. A learned potential followed those, and proposed 4 routes. The meta-GGA r²SCAN took a single point at each one's top, and relaxed the ends of each, with all atoms free in a fixed lattice. It ran a climbing-image nudged elastic band of five inner images on 3 of them, and the one with about the lowest top is given, with a preference for the named bonds and for low ends. The screened hybrid HSE06 then relaxed that route's ends and band again. The values in the double range-separated hybrid HISS are single points on HSE06's structures. A charge's periodic images are removed by this study's own solution of Komsa and Pasquarello's model for layered dielectrics. A band edge is the bulk's in the same functional, lined up by the potential in its layer. Every functional's start, top and end were solved with a search for lower electronic states. This is one step at one site of one model, and another mechanism can be lower. The energies have no vibrations, tunnelling or temperature.", "known_errors": "Against 10 measured activation energies of H₂'s reaction with dangling bonds and of the H's loss, with zero-point terms, HSE06 was 0.35 eV off on average (16% of their size). That missed our marks, but beat predicting no change between like cases. The others' mean misses were: HISS 0.36 eV (17%), r²SCAN 0.39 eV (18%). At the Si and Ge of a channel, its barriers counted from H₂ in the gas were on average 0.33 eV too low (21%), and its energies to free an H atom 0.48 eV too high (18%). Some of the measured barriers count from H₂ dissolved in the oxide, which could move that first error by 0.1 eV (6%) either way. Those are all in Si, SiGe, SiC or SiO₂, and no other material's, passivant's or step's energy was checked. In 162 cases drawn at random, a wider search from another seed found a top over 0.1 eV lower in r²SCAN for 11, by up to 1.05 eV (65% of its barrier). In 124 cases, VASP's r²SCAN barrier on the same structures differed by 0.01 eV on average (0.9%).", "notes": ["In r²SCAN another route's end, with the products placed otherwise, lies 0.14 eV under this one's, so the barrier from there is that much higher."], "conventions": "The reaction energy is the end's less the start's. Each is this route's own local minimum, with the reactants or the products side by side, and their lowest form can lie well under it. Atoms keep their numbers in the clean stack, but for added ones and the site's own H, which follow those, and z runs across the layers. Each near atom is given in one periodic image, so a bond may cross the cell's edge. An IAO charge is an atom's charge in our DFT code's intrinsic atomic orbitals. This thin cell's gap is wider than the bulk's, so it can hold a carrier on atoms that it would leave in a thick layer.", "bonds_in_HSE06": {"broken": ["Ga11–H261", "Zn51–H261", "Hf174–H261"], "formed": ["Ga11–Zn51", "O210–H261"]}, "barrier_eV": {"HSE06": 1.41, "HISS": 1.56, "r²SCAN": 1.4}, "reverse_barrier_eV": {"HSE06": 1.32, "HISS": 1.4, "r²SCAN": 1.26}, "reaction_energy_eV": {"HSE06": 0.09, "HISS": 0.16, "r²SCAN": 0.14}, "agreement_of_the_functionals": {"spread_of_the_barrier": "0.16 eV, or 11% of HSE06's barrier", "all_give_the_reaction_energy_one_sign": true}, "paths": {"HSE06": {"distance_along_it_angstrom": [0.0, 0.98, 2.12, 2.92, 3.9, 4.82, 5.76], "uncorrected_energy_eV": [0.0, 0.37, 1.44, 0.64, 0.48, 0.36, 0.09], "lengths_angstrom": {"Ga11–Zn51": [3.14, 3.13, 2.69, 2.52, 2.48, 2.49, 2.5], "Ga11–H261": [1.7, 1.67, 1.87, 2.33, 2.51, 2.83, 3.46], "Zn51–H261": [1.78, 1.73, 1.92, 2.45, 3.21, 3.77, 4.45], "Hf174–H261": [2.35, 2.36, 2.28, 2.56, 2.64, 2.68, 2.94], "O210–H261": [2.88, 2.6, 1.37, 0.97, 0.97, 0.96, 1.0]}}, "r²SCAN": {"distance_along_it_angstrom": [0.0, 1.0, 2.11, 2.93, 3.87, 4.92, 5.74], "uncorrected_energy_eV": [0.0, 0.38, 1.43, 0.72, 0.57, 0.38, 0.15], "lengths_angstrom": {"Ga11–Zn51": [3.13, 3.1, 2.64, 2.49, 2.46, 2.46, 2.46], "Ga11–H261": [1.69, 1.66, 1.88, 2.35, 2.52, 2.94, 3.5], "Zn51–H261": [1.75, 1.71, 1.9, 2.47, 3.2, 3.9, 4.47], "Hf174–H261": [2.37, 2.39, 2.29, 2.57, 2.65, 2.7, 2.94], "O210–H261": [2.92, 2.59, 1.38, 0.97, 0.97, 0.97, 1.01]}}}, "hydrogen's_vibrations_in_r²SCAN": {"moving_atoms_with_all_others_held": ["H261"], "harmonic_modes_per_cm": {"start": [647, 1003, 1602], "top": ["1166i", 1016, 1189], "end": [952, 1094, 2828]}, "zero_point_energy_to_add_eV": {"barrier": {"H": -0.065, "D": -0.046}, "reverse_barrier": {"H": -0.165, "D": -0.117}, "reaction_energy": {"H": 0.101, "D": 0.071}}}, "rates": {"about": "Estimates as (kT/h) exp(−barrier/kT), with any zero-point term above, and with no entropy or tunnelling. They are for atoms that already lie as at that end, so the supply of a reactant isn't in them. A barrier under 0.15 eV has none, nor has a path with no top between its ends, or an end that is held or that lies over a dip. The isotope ratio is from the harmonic partition functions of the modes above. An error of 0.1 eV is a factor of 18 at 125 °C, and of 6 at 400 °C.", "forward at 125 °C": {"log10_per_second": {"HSE06": -4.1, "HISS": -6.0, "r²SCAN": -4.0}, "spread_in_decades": 2.0, "rate_over_that_with_D_for_every_moving_H": 1.9}, "forward at 400 °C": {"log10_per_second": {"HSE06": 3.1, "HISS": 2.0, "r²SCAN": 3.2}, "spread_in_decades": 1.2, "rate_over_that_with_D_for_every_moving_H": 1.6}, "reverse at 125 °C": {"log10_per_second": {"HSE06": -1.7, "HISS": -2.7, "r²SCAN": -0.9}, "spread_in_decades": 1.8, "rate_over_that_with_D_for_every_moving_H": 4.2}, "reverse at 400 °C": {"log10_per_second": {"HSE06": 4.5, "HISS": 3.9, "r²SCAN": 4.9}, "spread_in_decades": 1.0, "rate_over_that_with_D_for_every_moving_H": 2.4}}, "electrons_in_HSE06": {"gap of amorphous In₃GaZn₂O₈, eV": 2.26, "start": {"iao_charges": {"H261": -0.32, "Ga11": 0.89, "Zn51": 1.51, "Hf174": 1.49, "O210": -0.8}}, "top": {"iao_charges": {"H261": 0.06, "Ga11": 0.57, "Zn51": 1.44, "Hf174": 1.5, "O210": -0.8}, "localised orbitals over the valence edge of amorphous In₃GaZn₂O₈": [{"eV": 0.08, "spin": "both", "filling": 1.0, "largest_shares": {"O210": 0.2, "H261": 0.18, "Ga11": 0.11, "Zn51": 0.1}}]}, "end": {"iao_charges": {"H261": 0.37, "Ga11": 0.3, "Zn51": 1.37, "Hf174": 1.45, "O210": -0.78}, "localised orbitals over the valence edge of amorphous In₃GaZn₂O₈": [{"eV": 0.26, "spin": "both", "filling": 1.0, "largest_shares": {"Ga11": 0.25, "Zn51": 0.21, "O78": 0.07, "O130": 0.07}}]}}, "ends_in_HSE06": {"start": [{"atom": "H261", "bonds_angstrom": {"Ga11": 1.696, "Zn51": 1.778, "Hf174": 2.352}, "bond_angles_degrees": [93.0, 129.6, 132.6]}, {"atom": "Ga11", "bonds_angstrom": {"H261": 1.696, "O78": 1.791, "O191": 1.833, "O130": 1.84}, "bond_angles_degrees": [96.3, 105.6, 111.1, 111.2, 114.9, 115.9]}, {"atom": "Zn51", "bonds_angstrom": {"H261": 1.778, "O113": 1.9, "O114": 1.926, "O95": 1.979}, "bond_angles_degrees": [86.6, 99.3, 110.8, 115.9, 118.2, 127.2]}, {"atom": "Hf174", "bonds_angstrom": {"O201": 1.912, "O117": 2.01, "O137": 2.078, "O210": 2.118, "O130": 2.119, "H261": 2.352}}, {"atom": "O210", "bonds_angstrom": {"Hf174": 2.118, "Hf161": 2.134, "Hf173": 2.16}, "bond_angles_degrees": [96.8, 106.2, 135.0]}], "end": [{"atom": "H261", "bonds_angstrom": {"O210": 1.0}}, {"atom": "Ga11", "bonds_angstrom": {"O78": 1.847, "O191": 1.907, "O130": 1.984, "Zn51": 2.495}, "bond_angles_degrees": [98.7, 102.8, 103.6, 106.4, 117.1, 125.3]}, {"atom": "Zn51", "bonds_angstrom": {"O114": 1.971, "O113": 1.99, "O95": 2.144, "Ga11": 2.495}, "bond_angles_degrees": [81.0, 91.5, 106.2, 115.0, 122.8, 128.3]}, {"atom": "Hf174", "bonds_angstrom": {"O201": 1.926, "O117": 1.961, "O130": 2.072, "O137": 2.089, "O210": 2.301}}, {"atom": "O210", "bonds_angstrom": {"H261": 1.0, "Hf161": 2.289, "Hf173": 2.297, "Hf174": 2.301}, "bond_angles_degrees": [94.4, 98.2, 105.0, 105.6, 120.9, 126.1]}]}, "near_atoms_in_HSE06_angstrom": {"start": {"H261": [0.19, 0.8, 0.04], "O210": [-0.99, -1.42, 1.45], "Ga11": [-1.21, 1.66, -0.36], "Zn51": [1.79, 0.82, -0.73], "Hf174": [-0.5, 0.47, 2.27], "O78": [-2.15, 0.58, -1.44], "O130": [-1.85, 1.83, 1.36], "O114": [2.23, -0.73, -1.8], "Hf161": [0.12, -3.03, 0.59], "O104": [-0.82, -2.56, -1.38], "O137": [1.22, -0.6, 2.76], "O113": [2.86, 1.19, 0.8], "O117": [0.69, 2.02, 2.75], "In28": [-2.7, -1.55, -1.69], "O95": [1.74, 1.83, -2.43], "O191": [-0.81, 3.3, -1.07], "O201": [-1.59, 0.01, 3.77], "O72": [1.82, -2.96, 1.79], "O63": [-3.61, -2.43, -0.03], "O229": [-0.42, -3.65, 2.54], "Hf173": [-1.93, -2.23, 3.23], "O89": [-3.76, -1.03, 2.61], "Zn55": [-2.87, -4.08, 0.71], "Hf147": [-5.05, -1.42, 1.07], "O136": [-3.13, -3.71, 2.67]}, "top, those over 0.1 Å from the start": {"H261": [0.0, 0.0, 0.0], "O210": [-0.42, -1.07, 0.74], "Ga11": [-0.96, 1.55, -0.43], "Zn51": [1.61, 0.79, -0.71], "Hf174": [-0.43, 0.42, 2.2], "O130": [-1.77, 1.79, 1.28], "Hf161": [0.21, -3.0, 0.48], "O104": [-0.78, -2.62, -1.52], "O201": [-1.52, -0.35, 3.57], "O72": [1.83, -3.07, 1.81], "O63": [-3.49, -2.39, 0.04], "O229": [-0.48, -3.38, 2.55], "Hf173": [-2.07, -2.46, 3.56], "O89": [-3.83, -1.22, 2.75], "O136": [-3.15, -3.86, 2.65]}, "end, those over 0.1 Å from the start": {"H261": [-2.02, -1.54, 0.84], "O210": [-1.17, -1.47, 1.35], "Ga11": [-0.86, 1.47, -0.43], "Zn51": [1.52, 0.73, -0.61], "Hf161": [0.19, -3.11, 0.52], "O137": [1.17, -0.66, 2.62], "O201": [-1.52, -0.05, 3.74], "O72": [1.89, -3.07, 1.76], "O63": [-3.35, -2.27, 0.1], "O229": [-0.35, -3.55, 2.58], "Hf173": [-1.93, -2.28, 3.36]}}, "other_routes_in_r²SCAN": ["Its top lies 0.32 eV over the given one's.", "Its top lies 0.36 eV over the given one's."], "run_times": ["r²SCAN relaxation in our DFT code (260 atoms): 135 s on 16 vCPUs (AMD EPYC).", "r²SCAN single point with a search for lower states in our DFT code, 4 runs (260 atoms): 190 to 236 s each on 32 vCPUs (AMD EPYC).", "sketches of the reaction's routes from a model of springs: 3 s on 2 vCPUs (AMD EPYC).", "searches for saddles and their ends with a learned potential, and not DFT (260 atoms): 30 s on one shared H100.", "r²SCAN single point in our DFT code, 4 runs (260 atoms): 58 to 80 s each on 16 vCPUs (AMD EPYC).", "r²SCAN relaxation of a reaction's end in our DFT code, 8 runs (260 atoms): 123 to 492 s each on 16 vCPUs (AMD EPYC, Intel Xeon).", "r²SCAN elastic band in our DFT code, 3 runs (260 atoms): 505 to 773 s each on 32 vCPUs (AMD EPYC).", "HSE06 relaxation in our DFT code (260 atoms): 35 s on one H200.", "HSE06 single point with a search for lower states in our DFT code (260 atoms): 1,199 s on 32 vCPUs (AMD EPYC).", "HSE06 relaxation of a reaction's end in our DFT code, 2 runs (260 atoms): 20 to 30 s each on one H200.", "HSE06 elastic band in our DFT code (260 atoms): 151 s on one H100.", "HSE06 single point with a search for lower states in our DFT code, 3 runs (260 atoms): 60 to 61 s each on one H200.", "HISS single point with a search for lower states in our DFT code, 2 runs (260 atoms): 88 s each on one H200.", "HISS single point with a search for lower states in our DFT code (260 atoms): 1,479 s on 32 vCPUs (AMD EPYC).", "HISS single point with a search for lower states in our DFT code (260 atoms): 92 s on one H100.", "r²SCAN displacements of hydrogen in our DFT code, 3 runs (260 atoms): 351 to 409 s each on 16 vCPUs (AMD EPYC)."]}